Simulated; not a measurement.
{"formula": "Cu2ZnGeSe4", "space_group": "I-42m", "property": "relaxed structure and ground state", "method": {"name": "BLYP", "program": "dft", "in_general": "The crystal is relaxed with density functional theory in a plane-wave PAW code, using BLYP, a GGA functional, with spin. DFT starts from a learned potential's guess (PET-MAD or PET-OMat) where that lies near the starting structure, and from the starting structure too where the guess goes far. A few collinear magnetic orders are tried wherever a moment survives, and the relaxation keeps the starting symmetry unless such an order lowers it. All this is at 0 K, for perfectly ordered crystals, without zero-point energy, spin–orbit coupling, a Hubbard U or long-range dispersion forces."}, "values": {"volume_Å3_per_atom": 24.15, "density_g_per_cm3": 4.99, "formation_energy_eV_per_atom": -0.395, "band_gap_eV": 0.0, "magnetic_order": "none"}, "structure": {"cell": {"a": 5.78, "c": 11.568}, "sites": [["Cu", "4d", 0, 0.5, 0.25], ["Zn", "2a", 0, 0, 0], ["Ge", "2b", 0, 0, 0.5], ["Se", "8i", 0.2459, 0.2459, 0.3704]], "relaxed_in": "BLYP", "starting_structure": "a calculated one from the Materials Project", "before_relaxation": {"space_group": "I-42m", "cell": {"a": 5.653, "c": 11.291}, "sites": [["Cu", "4d", 0, 0.5, 0.25], ["Zn", "2a", 0, 0, 0], ["Ge", "2b", 0, 0, 0.5], ["Se", "8i", 0.2456, 0.2456, 0.3699]]}}, "notes_on_the_results": {"notes": ["Relaxed Cu₂ZnGeSe₄: space group I-42m, 8 atoms in the primitive cell, 24.15 Å³ per atom, 4.99 g/cm³", "Neighbours: Cu has 4 Se at 2.47 Å [CuSe₄ tetrahedron]. Zn has 4 Se at 2.56 Å [ZnSe₄ tetrahedron]. Ge has 4 Se at 2.51 Å [GeSe₄ tetrahedron]. Se has 2 Cu at 2.47 Å, 1 Ge at 2.51 Å and 1 Zn at 2.56 Å.", "Formation energy: −0.395 eV per atom, from fcc Cu (space group Fm-3m), hcp Zn (space group P6_3/mmc), Ge (space group Fd-3m) and trigonal Se (space group P3_121).", "Magnetism: no moments. No lower state came from starting with parallel spins.", "Band gap (BLYP): none, as the valence and conduction bands overlap, by at least 0.13 eV. The density of states at the Fermi level, averaged over about 0.1 eV, is 0.07 per eV per atom."]}, "run_times": {"this_calculation": ["BLYP single point, 5 runs (8 atoms): from 7 s (200 k-points, light settings) to 21 s (432 k-points) on 4 vCPUs, summing to 67 s.", "BLYP relaxation (8 atoms, 245 k-points, 5 steps): 28 s on 4 vCPUs (AMD EPYC).", "BLYP single point with band energies, 2 runs (8 atoms, 245 k-points): 12 s (bands at 7 k-points) and 25 s (bands at 105 k-points) on 4 vCPUs (AMD EPYC).", "BLYP single point with band energies (8 atoms, 245 k-points, bands at 336 k-points): 20 s on 16 vCPUs (AMD EPYC).", "Together these used 14 vCPU-minutes."]}}